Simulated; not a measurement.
{"formula": "MgPd6Au5", "space_group": "Cmmm", "property": "relaxed structure and formation energy", "method": {"name": "r²SCAN", "program": "our DFT code", "known_error": "On alloys and other crystals with few anions or none in our tests, it missed measured formation enthalpies by 0.05 eV per atom and volumes by 1.5% on average. Its competing phases and elements may have used any of our builds. Put on one zero, their energies agreed within 0.13 meV per atom in nine of ten, but about one magnetic run in fifty ended in another state."}, "notes": ["DFT took every step of the relaxation. No distortion of lower symmetry was looked for, except any that an order of spins or orbitals brings, so the crystal may be unstable against one.", "The values with spin–orbit coupling rest on a further run, with no atom moved. All the others leave it out.", "The hull is built from a list of measured and predicted phases of these elements, in the same method. Most of those were relaxed by a learned potential and then loosely by DFT, which in a few left the potential's cell as it was.", "In our tests the cohesive energies of 22 transition metals missed by 0.4 eV per atom on average, and a compound carries its elements' errors in proportion.", "The states at the Fermi level are averaged over about 0.1 eV.", "A label such as Pd1 counts that element's sites, in the structure's order.", "The formation energy is relative to hcp Mg, fcc Pd (ferromagnetic in r²SCAN, unlike the real metal; the moments lower that metal by about 10 meV per Pd atom) and fcc Au."], "values": {"formation_energy_eV_per_atom": -0.242, "energy_above_hull_meV_per_atom": 20, "cohesive_energy_eV_per_atom": 3.86, "band_gap_eV": 0.0, "states_at_fermi_level_per_eV_per_atom": 0.28, "unenhanced_sommerfeld_coefficient_mJ_per_K2_per_mol_of_atoms": 0.65, "density_g_per_cm3": 14.1, "volume_Å3_per_atom": 16.17, "magnetic_order": "none", "formation_energy_with_spin_orbit_eV_per_atom": -0.246, "band_gap_with_spin_orbit_eV": 0.0, "states_at_fermi_level_with_spin_orbit_per_eV_per_atom": 0.3, "dimensions_of_bonding": 3, "is_polar": false, "nearest_neighbours_Å": {"Mg–Pd": 2.73, "Pd–Au": 2.74}, "neighbours": {"Mg": "8 Pd (4 at 2.73 and 4 at 2.74 Å) and 6 Au (4 at 3.19 and 2 at 3.20 Å)", "Pd1": "2 Mg at 2.73 Å, 6 Au (2 at 2.74, 2 at 2.77 and 2 at 2.79 Å) and 5 Pd (1 at 3.09 and 4 at 3.17 Å)", "Pd2": "1 Mg at 2.74 Å, 7 Au (3 at 2.75, 3 at 2.76 and 1 at 2.80 Å) and 6 Pd at 3.17 to 3.22 Å", "Au1": "8 Pd (4 at 2.75 and 4 at 2.79 Å), 4 Au at 3.16 Å and 2 Mg at 3.20 Å", "Au2": "8 Pd (2 at 2.74, 4 at 2.75 and 2 at 2.76 Å), 4 Au (2 at 3.16 and 2 at 3.20 Å) and 2 Mg at 3.19 Å", "Au3": "8 Pd (4 at 2.76, 2 at 2.77 and 2 at 2.80 Å) and 6 Au (2 at 3.16, 2 at 3.20 and 2 at 3.22 Å)"}, "lowest_mixture_of_other_formulas": [{"formula": "PdAu", "space_group": "I4_1/amd", "share_of_atoms": 0.5, "formation_energy_eV_per_atom": -0.111, "structure_is_from": "our own calculations"}, {"formula": "MgPd3Au2", "space_group": "Cmmm", "share_of_atoms": 0.5, "formation_energy_eV_per_atom": -0.414, "structure_is_by_analogy": true}], "energy_above_that_mixture_meV_per_atom": 20, "lower_form_from_a_second_start": {"space_group": "Cmmm", "cell": {"a": 4.048, "b": 12.12, "c": 7.843}, "sites": [["Mg", "2a", 0, 0, 0], ["Pd", "4l", 0, 0.5, 0.2453], ["Pd", "8n", 0, 0.166, 0.247], ["Au", "2d", 0, 0, 0.5], ["Au", "4i", 0, 0.3352, 0], ["Au", "4j", 0, 0.3341, 0.5]]}}, "structure": {"cell": {"a": 4.494, "b": 13.489, "c": 6.401}, "sites": [["Mg", "2a", 0, 0, 0], ["Pd", "4l", 0, 0.5, 0.2417], ["Pd", "8n", 0, 0.1653, 0.2486], ["Au", "2d", 0, 0, 0.5], ["Au", "4i", 0, 0.3324, 0], ["Au", "4j", 0, 0.3355, 0.5]], "relaxed_in": "r²SCAN", "before_relaxation": {"source": "a calculated one from the Alexandria database", "space_group": "Cmmm", "cell": {"a": 4.525, "b": 13.586, "c": 6.496}, "sites": [["Mg", "2a", 0, 0, 0], ["Pd", "4l", 0, 0.5, 0.242], ["Pd", "8n", 0, 0.1651, 0.2483], ["Au", "2d", 0, 0, 0.5], ["Au", "4i", 0, 0.3324, 0], ["Au", "4j", 0, 0.3352, 0.5]]}}, "repeats": [{"of": "relaxation and ground state", "report": ["VASP relaxed MgPd₆Au₅ again in r²SCAN, from our DFT code's structure but with its own starting spins, with VASP's own PAW files and energies of the elements. Our DFT code's values are in brackets.", "It has space group Cmmm, with a = 4.478 Å (4.494 Å), b = 13.441 Å (13.489 Å), c = 6.450 Å (6.401 Å), and no atom shifted by more than 0.002 Å within the cell.", "Formation energy: −0.242 eV per atom (−0.242).", "Volume: 16.18 Å³ per atom (16.17).", "Gap: 0.00 eV (0.00)."], "run_times": {"this_calculation": ["The learned potential PET-OMat, finite-difference Hessian to precondition DFT's relaxation, 2 runs (12 atoms): 8 to 9 s each on 4 vCPUs (AMD EPYC)."]}}], "notes_on_the_results": {"notes": ["Started from a learned potential's guess instead, DFT relaxes the crystal into another form, with space group Cmmm and 16.04 Å³ per atom, which is 10 meV per atom lower.", "Neighbours in that form: Mg has 8 Pd at 2.79 Å and 4 Au at 2.84 Å [cuboctahedron]. Pd1 has 6 Au (2 at 2.77, 2 at 2.83 and 2 at 2.84 Å), 2 Mg at 2.79 Å and 4 Pd at 2.85 Å [cuboctahedron]. Pd2 has 1 Mg at 2.79 Å, 7 Au at 2.80 to 2.84 Å and 4 Pd (2 at 2.85 and 2 at 2.87 Å) [cuboctahedron]. Au1 has 8 Pd (4 at 2.83 and 4 at 2.84 Å) and 4 Au at 2.85 Å [cuboctahedron]. Au2 has 8 Pd (2 at 2.77, 4 at 2.80 and 2 at 2.82 Å), 2 Mg at 2.84 Å and 2 Au at 2.89 Å [cuboctahedron]. Au3 has 8 Pd (6 at 2.83 and 2 at 2.84 Å) and 4 Au (2 at 2.85 and 2 at 2.87 Å) [cuboctahedron].", "The other values and the later notes are of the crystal, and not of that form.", "Another structure of this formula, one from Alexandria in space group Immm, lies 10 meV per atom below the crystal. That structure has a formation energy of −0.252 eV per atom and 16.1 Å³ per atom, and is listed with 12 atoms in its primitive cell. On its own mesh of k-points, that structure's gap is zero in r²SCAN.", "No lower state came from starting with parallel spins."]}, "run_times": {"relaxation_and_ground_state": ["The learned potential PET-MAD, first guess at the structure, which DFT may not use (12 atoms): 11 s on 4 vCPUs (AMD EPYC).", "Our DFT code, r²SCAN single point, 9 runs (12 atoms): from 19 s (160 k-points, light settings) to 47 s (432 k-points) on 4 vCPUs (Intel Xeon), summing to 5.0 min.", "Our DFT code, r²SCAN single point (12 atoms, 480 k-points): 17 s on 16 vCPUs (Intel Xeon).", "Our DFT code, r²SCAN relaxation, 2 runs (12 atoms, 6 steps): 15 s (192 k-points) and 18 s (216 k-points) on 16 vCPUs (Intel Xeon).", "Our DFT code, r²SCAN relaxation (12 atoms, 72 k-points, 5 steps): 42 s on 4 vCPUs (Intel Xeon).", "Our DFT code, r²SCAN single point with band energies (12 atoms, 216 k-points, bands at 214 k-points): 26 s on 16 vCPUs (Intel Xeon).", "Our DFT code, r²SCAN single point with density of states (12 atoms, 135 k-points, 1,080-point k-mesh for the density of states): 10 s on 16 vCPUs (AMD EPYC).", "Our DFT code, r²SCAN+SOC single point with density of states (12 atoms, 135 k-points, 1,080-point k-mesh for the density of states): 74 s on 16 vCPUs (Intel Xeon).", "Together these used 66 vCPU-minutes."]}}